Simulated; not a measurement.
{"formula": "Zn3As2", "space_group": "P4_2/nmc", "property": "relaxed structure and ground state", "method": {"name": "PBE0", "program": "dft", "in_general": "The crystal is relaxed with density functional theory in a plane-wave PAW code, using PBE0, a hybrid functional with a quarter of exact exchange, with spin. DFT starts from a learned potential's guess (PET-MAD or PET-OMat) where that lies near the starting structure, and from the starting structure too where the guess goes far. A few collinear magnetic orders are tried wherever a moment survives, and the relaxation keeps the starting symmetry unless such an order lowers it. All this is at 0 K, for perfectly ordered crystals, without zero-point energy, spin–orbit coupling, a Hubbard U or long-range dispersion forces. Here r²SCAN relaxes each crystal first and searches its magnetic orders. PBE0 then relaxes it again on a coarser k-mesh, and its energy is corrected to the usual mesh by the change that r²SCAN shows between the two. In HSE06, where we tested it, that leaves an error of about 2 meV per atom in an insulator, and up to 20 in a metal. Where both functionals give a crystal no moments and a gap of over 0.15 eV, and r²SCAN shows that the coarser mesh displaces its structure, that is corrected in the same way.", "caveats": ["PBE0 is meant for wide gaps. In our tests, those that it put under 5 eV were 0.5 eV too wide on average, though ZnO's and AgCl's were a little too narrow."]}, "structure": {"origin_choice": 2, "cell": {"a": 8.379, "c": 11.794}, "sites": [["Zn", "8g", 0.25, 0.0312, 0.1359], ["Zn", "8g", 0.25, 0.5031, 0.3958], ["Zn", "8g", 0.25, 0.5296, 0.8597], ["As", "4c", 0.75, 0.25, 0.0023], ["As", "4d", 0.25, 0.25, 0.4954], ["As", "8f", 0.0027, 0.9973, 0.25]], "relaxed_in": "PBE0", "starting_structure": "a calculated one from the Materials Project", "before_relaxation": {"space_group": "P4_2/nmc", "origin_choice": 2, "cell": {"a": 8.327, "c": 11.736}, "sites": [["Zn", "8g", 0.25, 0.0304, 0.1362], ["Zn", "8g", 0.25, 0.5032, 0.3962], ["Zn", "8g", 0.25, 0.528, 0.8601], ["As", "4c", 0.75, 0.25, 0.0033], ["As", "4d", 0.25, 0.25, 0.4963], ["As", "8f", 0.0023, 0.9977, 0.25]]}}, "values": {"volume_Å3_per_atom": 20.7, "density_g_per_cm3": 5.55, "formation_energy_eV_per_atom": -0.244, "band_gap_eV": 1.17, "least_direct_gap_eV": 1.17, "magnetic_order": "none"}, "notes_on_the_results": {"notes": ["Relaxed Zn₃As₂: space group P4_2/nmc, 40 atoms in the primitive cell, 20.70 Å³ per atom, 5.55 g/cm³", "Neighbours: Zn1 has 4 As (1 at 2.47, 2 at 2.49 and 1 at 2.86 Å) and 3 Zn (1 at 3.08 and 2 at 3.16 Å) [ZnAs₄ tetrahedron, uneven bonds, angles 102 to 117°]. Zn2 has 4 As (2 at 2.42 and 2 at 2.69 Å) and 5 Zn (1 at 3.08, 2 at 3.16 and 2 at 3.19 Å) [ZnAs₄ tetrahedron, uneven bonds, angles 101 to 120°]. Zn3 has 4 As (1 at 2.46, 2 at 2.50 and 1 at 2.84 Å) and 2 Zn at 3.19 Å [ZnAs₄ tetrahedron, uneven bonds, angles 102 to 116°]. As1 has 6 Zn (2 at 2.42, 2 at 2.46 and 2 at 2.86 Å). As2 has 6 Zn (2 at 2.42, 2 at 2.47 and 2 at 2.84 Å). As3 has 6 Zn (2 at 2.49, 2 at 2.50 and 2 at 2.69 Å).", "Formation energy: −0.244 eV per atom, from hcp Zn (space group P6_3/mmc) and grey As (space group R-3m).", "Magnetism: no moments.", "r²SCAN had relaxed the crystal to 20.29 Å³ per atom.", "Band gap (PBE0): 1.17 eV, direct, at Γ. On this structure r²SCAN's gap is 0.20 eV, and direct. PBE0 is meant for wide gaps. In our tests, those that it put under 5 eV were 0.5 eV too wide on average, though ZnO's and AgCl's were a little too narrow."]}, "run_times": {"this_calculation": ["The learned potential PET-MAD, first guess at the structure, which DFT may not use (40 atoms): 9 s on 4 vCPUs (AMD EPYC).", "r²SCAN single point, 4 runs (40 atoms): from 18 s (3×3×3 k-mesh, spin-polarised, light settings) to 39 s (18 k-points, spin-polarised) on 16 vCPUs (AMD EPYC), summing to 1.7 min.", "r²SCAN single point, 2 runs (40 atoms): 29 s (3×3×3 k-mesh, light settings) and 31 s (18 k-points) on 4 vCPUs (AMD EPYC).", "r²SCAN relaxation (40 atoms, 36 k-points, 4 steps): 53 s on 16 vCPUs (AMD EPYC).", "PBE0 relaxation (40 atoms, 18 k-points, 4 steps): 8.2 min on 32 vCPUs (AMD EPYC).", "r²SCAN single point with band energies, 3 runs (40 atoms, 36 k-points): from 17 s (bands at 3 k-points) to 65 s (bands at 42 k-points) on 16 vCPUs (AMD EPYC), summing to 1.7 min.", "PBE0 single point (40 atoms, 8 k-points): 4.3 min on 32 vCPUs (AMD EPYC).", "Together these used 7.9 vCPU-hours."]}}